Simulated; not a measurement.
{"material": "amorphous SiO₂/largely crystalline HfO₂ with an oxide layer of 50% Tm and 50% Y", "family": "dipole layers between amorphous silica and largely crystalline hafnia", "design": {"dopant": "Y", "codopant": "Tm", "share": 50}, "added_cations_1e14_per_cm2": {"Tm": 3.63, "Y": 3.63}, "method": "Learned potentials made this structure. NEP89 quenched the two films, and PET-MAD relaxed them, and then, with every mass set to 25 u, melted the middle of the stack at 5000 K, held it at 3200 K for 4.5 ps, cooled it to 1400 K in 9 ps and then to 100 K, and relaxed it. r²SCAN in our DFT code at 500 eV (PAW, Γ point, dipole correction) then relaxed it for up to 12 steps, towards 0.12 eV/Å. Atoms tagged 0 stayed where the potentials put them, and those tagged 2 moved as one body. The undoped stacks' and crystalline oxides' values were calculated beforehand in our DFT code, with the same PAW files. A threshold shift is the vacuum step of a blank, which is the same stack with a layer of HfO₂, less this stack's. The learned potential is poor for open 4f shells, so it melted Lu in place of Tm, and only the DFT relaxation tells the two apart. There Tm is trivalent, with its 4f electrons held in the core, so their levels are left out of the gap.", "check_against_measurements": "This method missed its check: for six elements, differences between mean shifts were 0.32 V off, where 0.25 was allowed and predicting no change gives 0.44. That supports a large change's direction, and not its size. The other quantities are unchecked. No measured shift was compared for Tm. Measured with Y alone, in other stacks: −0.14 V for 0.1 nm of its oxide, and −0.22 V for 0.7 nm (Zheng et al., IEEE Transactions on Electron Devices, 2022).", "limits": "There is no silicon channel, gate metal or fixed charge, and the layer was put at the interface by hand. The potentials have no explicit long-range electrostatics. PET-MAD's energies favour large dipoles more than r²SCAN's do, so it probably exaggerates differences between layers. The slab's free faces can set its gap. The melt's height is fixed by an assumed volume for each oxide, which the added thickness mostly repeats.", "note": "This is one small glass. Its step scatters from glass to glass by 0.6 to 1.2 V, depending on the layer, so only the mean of many is a prediction. A state's shares are as our DFT code divides it among the atoms, and another division would give other shares.", "caution": "Some of these results are doubtful; see the notes after them.", "zero_of_the_shifts": "The blank only adds HfO₂ to HfO₂, which should shift nothing, yet its vacuum step lies 0.26 ± 0.05 V from that of the stack with no layer, for an unknown cause. So the zero of these shifts is unsure by about that much, and those from the blank were mostly more negative than the measured ones.", "threshold_shift_of_all_cells_V": {"mean": -0.305, "standard_error": 0.077, "cells": 127, "mean_from_the_stack_with_no_layer": -0.043}, "r2SCAN": {"vacuum_step_hafnia_less_silica_eV": -1.352, "slab_gap_eV": 3.852, "highest_filled_state_shares": {"O": 0.96, "Si": 0.0, "Hf": 0.04, "Tm": 0.0, "Y": 0.0}, "lowest_empty_state_shares": {"O": 0.41, "Si": 0.0, "Hf": 0.59, "Tm": 0.0, "Y": 0.0}, "threshold_shift_V": -0.168, "largest_force_left_eV_per_angstrom": 0.072, "dopants": {"Tm": {"effective_coordination_number": 5.29, "oxygen_bond_angstrom": 2.198, "share_of_its_oxygens_on_Si": 0.1, "share_of_its_oxygens_on_Hf": 0.9}, "Y": {"effective_coordination_number": 4.49, "oxygen_bond_angstrom": 2.24, "share_of_its_oxygens_on_Si": 0.29, "share_of_its_oxygens_on_Hf": 0.65}}, "Si_O_Si_bridges": 45, "oxygens_on_one_Si": 6, "O_O_bonds": 0}, "structure_from_the_learned_potentials": {"cell_angstrom": [10.5, 10.5, 29.0], "elements": "O Si O Si O O O Si O O Si Si O O Si Si O Si O Si O O O O O O Si O O Si Si O Si O O O O O O O O O Si O Si Si Si Si O O O O O O O O Si Si O O O O Si Si O O Si O O O O Si O O Hf O Hf O O O O O O O Hf Hf O Hf O O O O O O O O O O O Hf O Hf O O O Hf Hf O Hf O Hf O O O O Hf O O O O O Hf Hf Hf O Hf O Hf O O O O O Hf Hf O Hf Hf Hf O Hf O Hf O Tm O O O O Tm Y Y Y O O O Y O Tm O Tm O O O", "tags": "10011010111001110001011000111001110010000001100101111000100010110011111012112111111111122212211122222221211122212221212122211111222121122221112211111111111111111111", "positions_angstrom": [[7.084, 2.468, 12.009], [8.084, 5.656, 6.51], [2.458, 1.23, 7.707], [0.758, 1.53, 12.002], [4.037, 6.12, 9.821], [4.621, 7.228, 5.416], [2.506, 3.076, 9.749], [8.967, 0.831, 7.095], [3.805, 7.285, 12.144], [6.369, 4.622, 10.713], [3.009, 3.275, 11.277], [7.81, 8.662, 6.712], [7.625, 8.585, 8.345], [8.213, 6.559, 10.517], [3.091, 6.29, 11.114], [6.57, 9.166, 9.492], [8.011, 5.58, 8.139], [2.859, 3.557, 5.678], [8.404, 7.239, 6.184], [7.262, 5.688, 11.561], [5.014, 1.647, 7.153], [9.852, 9.439, 10.82], [10.134, 2.749, 12.12], [6.356, 9.006, 6.08], [0.539, 3.223, 7.875], [4.599, 8.04, 7.879], [6.045, 3.048, 10.947], [9.52, 4.404, 10.175], [6.321, 6.67, 12.417], [5.016, 5.669, 5.83], [3.93, 6.607, 8.305], [5.341, 9.185, 12.949], [1.223, 7.393, 9.096], [2.809, 4.832, 11.692], [9.648, 1.973, 6.146], [4.716, 5.544, 7.408], [0.846, 0.926, 10.452], [10.43, 6.488, 8.863], [6.643, 5.344, 5.746], [5.637, 10.237, 8.669], [2.336, 6.854, 8.063], [2.965, 3.714, 7.289], [6.07, 1.26, 8.3], [7.407, 9.981, 10.614], [5.327, 7.904, 12.013], [10.417, 3.417, 6.356], [4.815, 8.59, 6.35], [8.502, 9.692, 11.785], [9.85, 0.458, 8.389], [5.652, 8.198, 10.419], [6.274, 1.144, 14.108], [2.163, 2.321, 12.246], [1.711, 7.108, 10.667], [3.967, 4.629, 5.083], [7.546, 1.38, 7.653], [0.984, 8.976, 8.955], [7.607, 1.705, 13.352], [3.644, 0.997, 6.565], [3.87, 9.921, 6.134], [9.304, 4.615, 6.126], [4.544, 2.887, 11.512], [1.226, 3.705, 5.374], [9.059, 5.744, 9.369], [9.714, 4.302, 11.826], [8.76, 9.914, 6.307], [3.258, 1.998, 5.318], [0.133, 10.232, 9.608], [5.16, 5.506, 15.502], [6.06, 2.276, 9.535], [8.578, 8.379, 12.681], [8.496, 0.484, 12.748], [2.073, 2.758, 8.241], [4.772, 4.96, 19.528], [3.21, 9.025, 22.096], [6.762, 0.423, 19.861], [8.458, 7.886, 20.256], [1.458, 7.91, 22.381], [3.038, 1.412, 19.04], [8.828, 10.415, 19.157], [4.97, 7.65, 20.204], [3.48, 6.904, 17.762], [6.769, 3.997, 17.285], [8.905, 5.19, 15.917], [10.041, 3.022, 18.218], [4.914, 8.427, 17.669], [3.031, 10.194, 19.99], [5.048, 2.64, 20.315], [10.209, 10.498, 23.484], [8.457, 4.095, 23.91], [4.956, 4.094, 23.917], [1.238, 2.75, 20.314], [8.46, 1.289, 23.859], [1.461, 9.349, 23.908], [6.611, 9.272, 18.508], [4.98, 10.304, 20.328], [1.006, 1.555, 16.094], [10.208, 9.025, 22.094], [8.457, 9.347, 23.91], [4.958, 6.538, 23.86], [3.21, 5.245, 23.486], [10.205, 1.248, 21.899], [3.21, 10.494, 23.486], [1.455, 6.539, 23.853], [8.334, 2.448, 20.289], [1.454, 1.29, 23.856], [10.144, 1.514, 19.63], [10.175, 6.758, 16.313], [10.279, 8.938, 17.203], [6.709, 10.496, 23.486], [3.211, 3.775, 22.095], [8.457, 2.659, 22.384], [1.989, 5.034, 19.565], [6.704, 3.776, 22.096], [3.21, 1.248, 21.904], [4.959, 9.346, 23.913], [3.214, 3.33, 19.503], [6.703, 6.499, 21.904], [6.243, 6.738, 17.905], [6.706, 9.027, 22.094], [0.951, 10.463, 19.735], [10.208, 6.497, 21.9], [8.457, 7.91, 22.384], [6.707, 5.244, 23.488], [4.846, 10.207, 14.644], [6.607, 1.702, 18.411], [8.284, 9.372, 17.243], [1.116, 5.204, 16.041], [3.29, 6.492, 19.733], [1.461, 4.097, 23.91], [3.21, 6.498, 21.902], [4.962, 1.289, 23.862], [8.229, 0.398, 16.164], [8.46, 6.536, 23.854], [6.927, 5.784, 16.28], [6.861, 6.838, 19.805], [10.209, 3.773, 22.095], [4.958, 7.908, 22.385], [1.46, 2.659, 22.382], [10.209, 5.245, 23.483], [0.38, 7.856, 14.684], [6.558, 3.601, 19.262], [3.366, 9.606, 18.095], [4.957, 2.658, 22.387], [6.707, 1.25, 21.902], [6.806, 1.988, 16.185], [1.866, 8.0, 20.22], [0.637, 0.344, 13.063], [8.335, 2.579, 14.532], [2.91, 10.213, 15.104], [3.274, 5.237, 16.451], [0.733, 10.128, 15.074], [10.232, 3.349, 15.986], [10.242, 4.793, 19.62], [5.448, 8.774, 15.864], [3.295, 3.42, 17.496], [0.202, 5.414, 12.409], [0.008, 7.51, 12.579], [7.862, 5.11, 19.701], [10.426, 8.57, 19.376], [8.271, 4.811, 12.477], [2.979, 1.195, 16.931], [4.913, 1.094, 16.189], [8.173, 7.58, 16.28], [10.302, 6.55, 18.363]]}, "structure_after_r2SCAN": {"cell_angstrom": [10.5, 10.5, 29.0], "elements": "O Si O Si O O O Si O O Si Si O O Si Si O Si O Si O O O O O O Si O O Si Si O Si O O O O O O O O O Si O Si Si Si Si O O O O O O O O Si Si O O O O Si Si O O Si O O O O Si O O Hf O Hf O O O O O O O Hf Hf O Hf O O O O O O O O O O O Hf O Hf O O O Hf Hf O Hf O Hf O O O O Hf O O O O O Hf Hf Hf O Hf O Hf O O O O O Hf Hf O Hf Hf Hf O Hf O Hf O Tm O O O O Tm Y Y Y O O O Y O Tm O Tm O O O", "tags": "10011010111001110001011000111001110010000001100101111000100010110011111012112111111111122212211122222221211122212221212122211111222121122221112211111111111111111111", "positions_angstrom": [[7.169, 2.48, 11.849], [8.084, 5.656, 6.51], [2.458, 1.23, 7.707], [0.8, 1.508, 11.943], [4.023, 6.082, 9.808], [4.621, 7.228, 5.416], [2.512, 3.096, 9.744], [8.967, 0.831, 7.095], [3.851, 7.255, 12.122], [6.396, 4.664, 10.665], [3.036, 3.28, 11.268], [7.81, 8.662, 6.712], [7.625, 8.585, 8.345], [8.28, 6.563, 10.526], [3.1, 6.274, 11.111], [6.569, 9.16, 9.474], [8.011, 5.58, 8.139], [2.859, 3.557, 5.678], [8.404, 7.239, 6.184], [7.299, 5.688, 11.542], [5.014, 1.647, 7.153], [9.834, 9.43, 10.775], [10.177, 2.724, 12.056], [6.356, 9.006, 6.08], [0.539, 3.223, 7.875], [4.599, 8.04, 7.879], [6.06, 3.091, 10.882], [9.495, 4.358, 10.117], [6.367, 6.666, 12.406], [5.016, 5.669, 5.83], [3.93, 6.607, 8.305], [5.39, 9.216, 12.772], [1.226, 7.394, 9.09], [2.82, 4.825, 11.718], [9.648, 1.973, 6.146], [4.716, 5.544, 7.408], [0.887, 0.919, 10.394], [10.43, 6.488, 8.863], [6.643, 5.344, 5.746], [5.637, 10.237, 8.669], [2.336, 6.854, 8.063], [2.965, 3.714, 7.289], [6.07, 1.26, 8.3], [7.382, 9.988, 10.595], [5.367, 7.872, 11.944], [10.417, 3.417, 6.356], [4.815, 8.59, 6.35], [8.491, 9.695, 11.742], [9.85, 0.458, 8.389], [5.692, 8.114, 10.346], [6.276, 1.176, 13.911], [2.206, 2.292, 12.22], [1.729, 7.106, 10.654], [3.967, 4.629, 5.083], [7.546, 1.38, 7.653], [0.984, 8.976, 8.955], [7.634, 1.719, 13.208], [3.644, 0.997, 6.565], [3.87, 9.921, 6.134], [9.304, 4.615, 6.126], [4.58, 2.927, 11.501], [1.226, 3.705, 5.374], [9.069, 5.729, 9.354], [9.734, 4.266, 11.76], [8.76, 9.914, 6.307], [3.258, 1.998, 5.318], [0.136, 10.228, 9.59], [5.252, 5.409, 15.218], [6.017, 2.33, 9.476], [8.547, 8.395, 12.649], [8.552, 0.507, 12.658], [2.073, 2.758, 8.241], [4.829, 4.894, 19.276], [3.268, 8.936, 21.824], [6.825, 0.327, 19.611], [8.506, 7.819, 20.0], [1.516, 7.822, 22.109], [3.106, 1.359, 18.824], [8.889, 10.336, 18.893], [5.016, 7.573, 19.939], [3.537, 6.822, 17.478], [6.825, 3.947, 17.072], [8.969, 5.127, 15.704], [10.076, 2.979, 17.975], [4.957, 8.359, 17.432], [3.087, 10.129, 19.744], [5.106, 2.566, 20.061], [10.267, 10.409, 23.212], [8.515, 4.006, 23.638], [5.014, 4.006, 23.645], [1.283, 2.683, 20.046], [8.518, 1.2, 23.587], [1.518, 9.26, 23.636], [6.673, 9.172, 18.272], [5.041, 10.217, 20.064], [1.015, 1.47, 15.924], [10.266, 8.936, 21.822], [8.515, 9.258, 23.638], [5.016, 6.449, 23.588], [3.268, 5.156, 23.214], [10.263, 1.159, 21.627], [3.268, 10.405, 23.214], [1.513, 6.45, 23.581], [8.404, 2.387, 20.033], [1.512, 1.202, 23.584], [10.206, 1.45, 19.357], [10.224, 6.684, 16.102], [10.317, 8.879, 16.948], [6.766, 10.407, 23.214], [3.269, 3.686, 21.823], [8.514, 2.571, 22.112], [2.043, 4.969, 19.317], [6.762, 3.687, 21.824], [3.268, 1.159, 21.632], [5.017, 9.257, 23.641], [3.277, 3.277, 19.248], [6.761, 6.41, 21.632], [6.281, 6.669, 17.638], [6.764, 8.938, 21.822], [1.01, 10.407, 19.445], [10.266, 6.408, 21.628], [8.515, 7.822, 22.112], [6.765, 5.155, 23.216], [4.886, 10.197, 14.466], [6.679, 1.632, 18.19], [8.318, 9.305, 16.982], [1.156, 5.136, 15.824], [3.337, 6.423, 19.454], [1.519, 4.008, 23.638], [3.267, 6.409, 21.63], [5.02, 1.2, 23.59], [8.243, 0.323, 15.909], [8.517, 6.447, 23.582], [6.991, 5.712, 16.03], [6.912, 6.775, 19.531], [10.267, 3.684, 21.823], [5.016, 7.819, 22.113], [1.518, 2.57, 22.11], [10.267, 5.156, 23.211], [0.436, 7.778, 14.48], [6.625, 3.535, 19.039], [3.414, 9.544, 17.85], [5.015, 2.569, 22.114], [6.765, 1.161, 21.63], [6.843, 1.958, 16.003], [1.92, 7.929, 19.957], [0.662, 0.294, 12.955], [8.352, 2.586, 14.39], [2.956, 10.168, 14.906], [3.333, 5.166, 16.137], [0.773, 10.034, 14.94], [10.296, 3.295, 15.772], [10.293, 4.73, 19.386], [5.505, 8.744, 15.643], [3.345, 3.367, 17.241], [0.239, 5.374, 12.3], [-0.048, 7.47, 12.434], [7.917, 5.053, 19.453], [10.462, 8.514, 19.129], [8.307, 4.795, 12.443], [3.015, 1.147, 16.722], [4.966, 1.031, 16.021], [8.227, 7.506, 16.042], [10.358, 6.494, 18.138]]}, "notes_on_the_results": {"known_limit": "Where our DFT code holds a lanthanide's 4f shell in the core, it uses pslibrary's PAW files with an added f projector. That projector was set by agreement with VASP, so a repeat in VASP isn't wholly independent. "}, "run_times": ["melt and quench of 2 cells with the learned potential PET-MAD, 64 runs (164 atoms): 2,358 to 5,002 s each on 4 vCPUs (AMD EPYC, Intel Xeon).", "r²SCAN relaxation in our DFT code, 128 runs (164 atoms): 153 to 1,364 s each on 16 vCPUs (AMD EPYC, Intel Xeon).", "HSE06 single point in our DFT code, 4 runs (164 atoms): 832 to 1,126 s each on 16 vCPUs (AMD EPYC, Intel Xeon)."]}